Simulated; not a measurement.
{"title": "A matched pair for the selective deposition of Si₃N₄: SiH₂I₂, with BuSH as the inhibitor, on TiN(100) and on Si₃N₄", "precursor": "SiH₂I₂ [diiodosilane]", "inhibitor": "BuSH [butanethiol]", "series": ["Selective deposition: each precursor, after BuSH [butanethiol], on two surfaces. The first is bare TiN(100), and the second is amorphous Si₃N₄ with 4.3 NH₂ and 4.3 NH per nm²"], "method": "Plane-wave PAW DFT, on periodic slabs. Learned potentials quenched any glass and proposed the poses and paths, and r²SCAN+rVV10 refined the lowest, so it gives the structures, bond lengths and charges. The other functionals' energies are single points on those structures, with hybrids only where the slab has a gap. A lower pose or path may exist, and only a few sorts of first reaction were searched. On a layer those were up to three sorts at what is left of the surface, and one attack on the inhibitor.", "known_errors": "Such calculations failed our test of whether they predict a measured selectivity. A kinetic rule, which we fixed beforehand, turned their energies into a call of growth on one surface, on the other, or with no selectivity. It was right for 22 of 50 published cases (44%), where always saying “no selectivity” is right for 25. Of the 25 selective cases it got 6 and had 3 backwards, and it called 9 of the other 25 selective. Where all the functionals agreed it was right for 19 of 38. On 24 further cases it got 11, as does that same guess. This tests the slabs, the energies and that rule together, and says nothing of any one energy's accuracy. The simpler comparisons of rates that are given here weren't tested themselves, and neither they nor the methods' agreement should be read as a forecast of whether or where a film grows. Each surface is one small, ideal patch, which is taken to stay as it is. A rate is that of the most reactive site that was found, however scarce, so a face with few such sites can seem as reactive as one with many. Steps, grain boundaries, dirt, later reactions, the precursor's decomposition in the gas and the growth of nuclei are left out, so a ratio of first steps' rates isn't a film's selectivity. This method's transition states missed our check against measurements: r²SCAN+rVV10 put 18 of 19, mostly of small molecules on silicon and metals, lower against the gas than experiments do, and was off by 0.38 eV on average (76% of their mean size, or 3.7 decades in a rate at 250 °C), and rev-vdW-DF2 by 0.30 eV (59%). A second check judged r²SCAN+rVV10's mean errors by pass marks that we fixed beforehand. Its measurements are mostly of small molecules, and its desorptions mostly of weakly bound ones, near 200 K. The 55 free-energy barriers to desorption from metals were 22% off, mostly too high, which passes, but is no better than guessing one value for all (rev-vdW-DF2 was 30% off, mostly too low, and misses). Without Au and Ag r²SCAN+rVV10's error is 32%, which would miss. The 31 on bare oxides and graphite were 18% off, which passes (rev-vdW-DF2 was 29% off, and misses). The 20 prefactors of desorption were 1.5 decades off, mostly too high, which only just passes, but is no better than guessing one value for all. The 16 free-energy barriers to a first reaction on metals were 26% off, mostly too low, which misses (rev-vdW-DF2 was 26% off, mostly too low, and misses). The 14 free-energy barriers to a layer's decomposition on metals were 51% off, mostly too high, which misses, and is no better than guessing one value for all (rev-vdW-DF2 was 50% off, and misses). The worst was four times too high, in a perfect layer that left its fragments no free site, and 3 more layers gave no value. The 10 chances that a precursor reacts at a collision were 4.2 decades off, too high in 8, which misses, and is no better than guessing one value for all (rev-vdW-DF2 was 4.0 decades off, too high in 8, and misses). About half of those references are our estimates from the dose that saturates a face, whereas the calculation is for its best site. The 12 chances that H₂ or CH₄ reacts at a collision with a metal were 1.6 decades off, too high in 12, which passes (rev-vdW-DF2 was 1.0 decades off, too high in 10, and passes). The 43 full layers' densities were 27% off, which misses. On metals the outcome was right for 42 of 43 molecules that react on heating, and 18 of 27 that leave whole, which misses. Another 5 of its slowest cases hadn't ended. No rate was checked for a precursor of Mo, Ru or Hf, on a native oxide, or for any precursor on a layer. The Si₃N₄ slab isn't in its lowest form. The values here count from the slab as it was prepared, unless they say otherwise.", "definitions": "Energies are electronic ones, in eV, with no zero-point term. A binding energy, a top and a reaction energy count from the surface and the molecule apart, and are negative where they lie lower. A reaction's top is its highest saddle, or what stands in for one, and its products may lie higher still. Its barrier is that top above the whole molecule's bound state, as it's given. No barrier was searched between that state and the gas or a path's start, so the desorption barrier is taken as the binding's size. A reaction's values are those of the site where its path was followed, and its product may lie lower at another. A table of the fastest reaction's rates takes each method's own fastest at each temperature. But on a layer each reaction's way in from the gas was followed too, and gives the top where it's the harder step. A layer's loss counts from the intact layer, with any co-reactant apart. It's that of one of the better-held molecules, so a weaker one may go sooner, and the last ones later. A method that has no value for it is given r²SCAN+rVV10's in the fates. Those and the uptakes are a freshly dosed layer's, before any co-reactant. A star marks what is bound to the surface, and ·H a molecule or ligand that has taken up a hydrogen.", "rates": {"about": "Rates are by transition-state theory, from each named method's energies on r²SCAN+rVV10's structures, with a value for each temperature. The spread is the range of the methods' logarithms. rev-vdW-DF2 and optB88-vdW are close kin, so their agreement shows little. Gases are ideal, with their translation, rigid rotation, symmetry number and spin. Calculated vibrations are r²SCAN+rVV10's harmonic ones, of the whole molecule and of the surface's light atoms that it engages. A small imaginary one counts as real, and any under 50 cm⁻¹ is raised to that. Vibrations from the clean face are r²SCAN+rVV10's harmonic ones for the same sort of state without the inhibitor, so they leave out any entropy that crowding takes. Estimated vibrations come from a rule of ours, which turns a gas's rigid motions into soft vibrations and is fitted to calculated ones, so their prefactors are only typical ones. On 919 calculated states, most of them outside that fit, it misses the free energy's thermal part by 12% on average (about 13-fold in a rate at 280 °C), and by far more with bulky ligands, so it's shifted to match a like calculated state where there is one. Every site is taken to cover 0.2 nm², to match the calculated one, to ignore its neighbours and to trap each molecule that strikes it while it's empty. Desorption follows from that by detailed balance. “At once” marks a constant over kT/h, about 10¹³ s⁻¹, where this theory fails and no spread is given. A reaction's rate is how fast an unreacted site is converted for good, if that were its only reaction. A product can fall back until its by-product leaves, or until a further step uses it up, which is assumed to take a second. Only the time that a site spends unreacted is counted, so a rate can exceed that step's. A layer's group that leaves as a molecule counts as lost only once it's in the gas. An H atom that splits off an arriving molecule on a metal is assumed not to return. The rate includes the wait for a molecule, so it can't exceed the collisions, and methods that all reach that limit may still differ on the barrier. Tunnelling, other conformers and a weakly bound molecule's free gliding are left out, so the spread isn't the whole error. These are single steps on an ideal face, and not rates of growth.", "celsius": [250, 400, 550], "pressures_Pa": {"precursor": 10, "inhibitor": 100}}, "surfaces": {"TiN(100)": {"is": "bare TiN(100)", "work_function_eV": {"r²SCAN+rVV10": 2.79}}, "Si₃N₄": {"is": "amorphous Si₃N₄ with 4.3 NH₂ and 4.3 NH per nm²", "note": "This is one patch of 1.2 nm² of one glass, whose sites differ from each other and from other patches'. Its top has tetrahedra that share an edge, which may be unusually reactive.", "slab's_band_edges_from_the_vacuum_eV": {"r²SCAN+rVV10": {"highest_filled": -4.53, "lowest_empty": -0.76}, "HSE06-D3(BJ)": {"highest_filled": -5.15, "lowest_empty": -0.75}}}}, "precursor_on_the_clean_surfaces": {"TiN(100)": {"cell": "1.16 nm², 104 atoms before the gas, 3×3 k-points and 510 eV", "whole_molecule": {"held_by": "1 bond between its Si and the face's Ti and 2 bonds between its I and the face's Ti", "shortest_distances_Å": {"its Si to the face's Ti": 2.66, "its I to the face's Ti": 2.85}, "its_most_stretched_bond": "Si–I, by 20%", "bader_charge_of_the_bound_molecule_e": -1.15, "binding_energy_eV": {"r²SCAN+rVV10": -2.58, "rev-vdW-DF2": -2.19, "optB88-vdW": -2.39, "spread": "0.39 eV (15%)"}, "vibrations": "calculated", "desorption": {"log10_prefactor_per_second_at_400_C": 16.2, "log10_rate_constant_per_second": {"r²SCAN+rVV10": [-7.4, -2.1, 1.2], "rev-vdW-DF2": [-3.7, 0.8, 3.6], "optB88-vdW": [-5.6, -0.7, 2.4], "spread": [3.7, 2.9, 2.4]}}}, "fastest_reaction_by_r²SCAN+rVV10_at_400_C": {"equation": "SiH₂I₂ → SiH₂I* + I*", "doubts": ["Some of these results are doubtful; see the notes after them."], "sort": "scission of its Si–I bond", "bader_charge_of_the_gas's_atoms_at_its_end_e": -1.16, "reaction_energy_eV": {"r²SCAN+rVV10": -2.47, "rev-vdW-DF2": -2.09, "optB88-vdW": -2.29, "spread": "0.38 eV (15%)"}, "vibrations": "calculated", "notes_on_the_results": {"doubts": ["No barrier was found on the path to its product. By r²SCAN+rVV10 at 400 °C its product mostly falls back, so its rate rests on the assumed further step, and would be higher if that is quicker, as when its parts move apart on the metal or one of them desorbs."]}}}, "Si₃N₄": {"cell": "1.16 nm², 105 atoms before the gas, 1×1 k-points and 510 eV", "doubts": ["Some of these results are doubtful; see the notes after them."], "whole_molecule": {"held_by": "1 bond between its Si and the face's N and 1 hydrogen bond between its I and the face's H", "shortest_distances_Å": {"its Si to the face's N": 1.88, "its I to the face's H": 2.7}, "its_most_stretched_bond": "Si–I, by 21%", "bader_charge_of_the_bound_molecule_e": -0.01, "binding_energy_eV": {"r²SCAN+rVV10": -1.04, "rev-vdW-DF2": -0.92, "optB88-vdW": -1.05, "HSE06-D3(BJ)": -1.35, "ωB97M-V": -1.14, "spread": "0.43 eV (41%)"}, "vibrations": "calculated", "desorption": {"log10_prefactor_per_second_at_400_C": 17.5, "log10_rate_constant_per_second": {"r²SCAN+rVV10": [9.0, 10.9, 12.1], "rev-vdW-DF2": [10.1, 11.8, 12.8], "optB88-vdW": [8.9, 10.8, 12.0], "HSE06-D3(BJ)": [6.0, 8.6, 10.2], "ωB97M-V": [8.1, 10.2, 11.5], "spread": [4.1, 3.2, 2.6]}}}, "fastest_reaction_by_r²SCAN+rVV10_at_400_C": {"equation": "N–H* + SiH₂I₂ → N–SiH₂I* + HI", "sort": "exchange of its I with the face's N–H", "lengths_at_its_top_Å": {"N–H, parting": 1.03, "Si–I, parting": 2.7, "Si–N, forming": 1.93}, "reaction_energy_with_the_by_product_in_the_gas_eV": {"r²SCAN+rVV10": -0.27, "rev-vdW-DF2": -0.25, "optB88-vdW": -0.37, "HSE06-D3(BJ)": -0.43, "ωB97M-V": -0.4, "spread": "0.18 eV (67%)"}, "desorption_barrier_of_the_by_product_eV": {"r²SCAN+rVV10": 1.24, "rev-vdW-DF2": 1.13, "optB88-vdW": 1.15, "HSE06-D3(BJ)": 1.42, "ωB97M-V": 1.12, "spread": "0.30 eV (24%)"}, "vibrations": "calculated", "log10_prefactor_per_second_at_400_C": 11.6, "notes_on_the_results": {"doubts": ["At its path's end the HI has given its proton to another atom, so its desorption energy includes its forming again."]}}, "other_reactions": [{"equation": "SiH₂I₂ → SiH₂I* + I*", "r²SCAN+rVV10": {"reaction_energy_eV": -1.03}, "notes_on_the_results": {"doubts": ["At 400 °C its product mostly falls back."]}}], "notes_on_the_results": {"doubts": ["The bound molecule has a bond far longer than in the gas (Si–I, by 21%), so it's only loosely called whole."]}}}, "inhibitor_on_the_clean_surfaces": {"TiN(100)": {"cell": "1.16 nm², 104 atoms before the gas, 3×3 k-points and 510 eV", "whole_molecule": {"held_by": "1 bond between its S and the face's Ti", "shortest_distances_Å": {"its S to the face's Ti": 2.68}, "bader_charge_of_the_bound_molecule_e": -0.04, "binding_energy_eV": {"r²SCAN+rVV10": -1.06, "rev-vdW-DF2": -0.93, "optB88-vdW": -1.07, "spread": "0.14 eV (13%)"}, "vibrations": "calculated", "desorption": {"log10_prefactor_per_second_at_400_C": 17.3, "log10_rate_constant_per_second": {"r²SCAN+rVV10": [8.3, 10.3, 11.6], "rev-vdW-DF2": [9.6, 11.3, 12.4], "optB88-vdW": [8.2, 10.3, 11.5], "spread": [1.4, 1.0, 0.9]}}}, "fastest_reaction_by_r²SCAN+rVV10_at_400_C": {"equation": "BuSH → SBu* + H*, by S–H scission, with the H going to the face's N", "doubts": ["Some of these results are doubtful; see the notes after them."], "sort": "scission of its S–H bond at the face's N", "lengths_at_its_top_Å": {"S–H, parting": 1.55, "H–N, forming": 1.45}, "bader_charge_of_the_gas's_atoms_at_its_end_e": -0.27, "vibrations": "calculated and estimated", "log10_prefactor_per_second_at_400_C": 13.5, "notes_on_the_results": {"doubts": ["By r²SCAN+rVV10 at 400 °C its H could return within a second, so its rate holds only if that H is carried off."]}}, "other_reactions": [{"equation": "BuSH → SBu* + H*, by S–H scission, on the face's metal atoms"}, {"equation": "BuSH → SH* + C₄H₉*", "notes_on_the_results": {"doubts": ["At 400 °C its product mostly falls back."]}}]}, "Si₃N₄": {"cell": "1.16 nm², 105 atoms before the gas, 1×1 k-points and 510 eV", "whole_molecule": {"held_by": "1 hydrogen bond between its H and the face's N and 1 hydrogen bond between its S and the face's H", "shortest_distances_Å": {"its H to the face's N": 2.03, "its S to the face's H": 2.5}, "bader_charge_of_the_bound_molecule_e": -0.04, "binding_energy_eV": {"r²SCAN+rVV10": -0.77, "rev-vdW-DF2": -0.71, "optB88-vdW": -0.87, "HSE06-D3(BJ)": -0.88, "ωB97M-V": -0.77, "spread": "0.17 eV (22%)"}, "vibrations": "calculated", "desorption": {"log10_prefactor_per_second_at_400_C": 17.1, "log10_rate_constant_per_second": {"r²SCAN+rVV10": [10.9, 12.3, 13.2], "rev-vdW-DF2": [11.5, 12.8, "at once"], "optB88-vdW": [9.9, 11.6, 12.6], "HSE06-D3(BJ)": [9.8, 11.5, 12.5], "ωB97M-V": [10.9, 12.3, 13.2], "spread": [1.7, 1.3, null]}}}, "fastest_reaction_by_r²SCAN+rVV10_at_400_C": {"equation": "NH₂* + BuSH → SBu* + NH₃", "sort": "condensation of its S–H with the face's N–H group", "lengths_at_its_top_Å": {"S–H, parting": 2.42, "H–N, forming": 1.02, "Si–S, forming": 2.84}, "reaction_energy_with_the_by_product_in_the_gas_eV": {"r²SCAN+rVV10": -0.19, "rev-vdW-DF2": -0.22, "optB88-vdW": -0.29, "HSE06-D3(BJ)": -0.34, "ωB97M-V": -0.2, "spread": "0.15 eV (79%)"}, "the_same_with_the_product_settled_to_a_lower_form_which_the_rates_do_not_use_eV": {"r²SCAN+rVV10": -0.32, "rev-vdW-DF2": -0.33, "optB88-vdW": -0.42, "HSE06-D3(BJ)": -0.46, "ωB97M-V": -0.36, "spread": "0.14 eV (44%)"}, "desorption_barrier_of_the_by_product_eV": {"r²SCAN+rVV10": 0.54, "rev-vdW-DF2": 0.51, "optB88-vdW": 0.57, "HSE06-D3(BJ)": 0.56, "ωB97M-V": 0.55, "spread": "0.06 eV (11%)"}, "vibrations": "calculated", "log10_prefactor_per_second_at_400_C": 11.5}, "other_reactions": [{"equation": "BuSH → SBu* + H*, by S–H scission, opening one of the face's Si–N bonds", "notes_on_the_results": {"doubts": ["At 400 °C its product mostly falls back."]}}]}}, "inhibitor_layers": {"TiN(100)": {"form": "a layer of C₄H₉S from BuSH, held by S–Ti bonds (BuSH → C₄H₉S* + ½ H₂)", "doubts": ["Some of these results are doubtful; see the notes after them."], "molecules_in_the_cell": 10, "molecules_per_nm2": 5.6, "height_Å": 7.6, "bonds_to_the_face": {"S–Ti": {"for_each_molecule": 1.8, "mean_Å": 2.59}}, "share_of_the_face_hidden_from_above": 1.0, "widest_opening_from_above_Å": 0.1, "widest_opening_with_one_missing_Å": 0.3, "energy_of_adding_the_first_eV": {"r²SCAN+rVV10": -1.57, "rev-vdW-DF2": -1.33, "optB88-vdW": -1.49, "spread": "0.24 eV (15%)"}, "loss_by_heat": {"equation": "C₄H₉S* → C₄H₉* + S*", "doubts": ["Like thiolates on this face pass their alkyl to a neighbour's S, over far lower tops. No such path was calculated here, so the layer may go sooner than this.", "Some of these results are doubtful; see the notes after them."], "reaction_energy_eV": {"r²SCAN+rVV10": 2.25, "rev-vdW-DF2": 2.47, "optB88-vdW": 2.38, "spread": "0.22 eV (10%)"}, "vibrations": "calculated and estimated", "notes_on_the_results": {"doubts": ["By r²SCAN+rVV10 at 400 °C its product mostly falls back, so its rate of crossing is an upper limit on its decomposing by this path.", "A stretch of its way has no located saddle, and a higher one may lie there.", "In C₄H₉S* → C₄H₉* + S* nothing was followed to the gas. Its products lie where the path ended, which may be far above their lowest places. So the molecule may decompose nearly as fast as it crosses that top.", "The layer is crowded, in that its weakest molecule gains up to 0.6 eV less than a lone one in r²SCAN+rVV10. Any one molecule's loss can relieve that, so a fast loss may only thin the layer."]}}, "notes_on_the_results": {"doubts": ["The program warned of the cell with 8 molecules (density in vacuum).", "The program warned of the cell with 10 molecules (density in vacuum).", "The program warned of the cell with 11 molecules (density in vacuum)."]}}, "Si₃N₄": {"height_Å": 4.0, "bonds_to_the_face": {"S–Si": {"for_each_molecule": 1.0, "mean_Å": 2.16}}, "share_of_the_face_hidden_from_above": 0.75, "widest_opening_with_one_missing_Å": 5.9, "face's_protons_left_in_the_cell": {"N–H": 9}, "energy_of_adding_the_first_eV": {"r²SCAN+rVV10": -0.42, "rev-vdW-DF2": -0.42, "optB88-vdW": -0.54, "HSE06-D3(BJ)": -0.61, "ωB97M-V": -0.45, "spread": "0.19 eV (45%)"}, "notes_on_the_results": {"doubts": ["By r²SCAN+rVV10 this form wouldn't be taken up in 100 s at 100 Pa and then stay for a second, between 100 and 300 °C, so the layer may not form."]}}}, "precursor_on_a_full_layer": {"TiN(100)": {"cell": "1.78 nm², with 300 atoms in the slab and its layer, 2×2 k-points and a cutoff of 510 eV", "not_searched": ["The products of scission of its Si–I bond didn't keep their bonds as DFT relaxed them."], "whole_molecule": {"held_by": "no bond or hydrogen bond, going by distances", "shortest_distances_Å": {"its Si to an inhibitor's H": 3.06}, "height_of_its_Si_above_the_undisturbed_layer's_highest_heavy_atom_Å": 2.7, "bader_charge_of_the_bound_molecule_e": 0.02, "binding_energy_eV": {"r²SCAN+rVV10": -0.29, "rev-vdW-DF2": -0.26, "optB88-vdW": -0.4, "spread": "0.14 eV (48%)"}, "vibrations": "estimated", "desorption": {"log10_rate_constant_per_second": {"r²SCAN+rVV10": ["at once", "at once", "at once"], "rev-vdW-DF2": ["at once", "at once", "at once"], "optB88-vdW": ["at once", "at once", "at once"]}}}, "fastest_reaction_by_r²SCAN+rVV10_at_400_C": {"equation": "[C₄H₉S]* + SiH₂I₂ → I* + [C₄H₉S]SiH₂I, where the inhibitor's group is in square brackets", "doubts": ["Some of these results are doubtful; see the notes after them."], "sort": "an attack at the S that anchors the inhibitor, with a ligand going to the face's Ti", "lengths_at_its_top_Å": {"Si–I, parting": 2.46, "Si–S, forming": 2.79, "I–Ti, forming": 4.13}, "reaction_energy_with_the_by_product_in_the_gas_eV": {"r²SCAN+rVV10": 0.19, "rev-vdW-DF2": 0.2, "optB88-vdW": 0.36, "spread": "0.17 eV (89%)"}, "vibrations": "estimated", "log10_prefactor_per_second_at_400_C": 13.4, "notes_on_the_results": {"doubts": ["Its saddle wasn't followed down to the reactants and the products.", "The surface without what leaves was built afresh from the undisturbed layer, which gave a lower form than the search's own. No path to that form was searched.", "The search met a form of the layer that lies 0.61 eV below the one that it was given, and its energies count from that.", "Other bonds changed too, or an inhibitor was pushed up, and the energies include that."]}}, "notes_on_the_results": {"doubts": ["The search met a form of the layer that lies 0.61 eV below the one that it was given, and its energies count from that."]}}, "Si₃N₄": "It wasn't calculated, since this layer isn't shown to stay at any of these temperatures, by any of the methods."}, "precursor_on_a_layer_with_one_molecule_missing": {"TiN(100)": {"cell": "1.78 nm², with 286 atoms in the slab and its layer, 2×2 k-points and a cutoff of 510 eV", "whole_molecule": {"held_by": "no bond or hydrogen bond, going by distances", "shortest_distances_Å": {"its I to an inhibitor's H": 3.03}, "height_of_its_Si_above_the_undisturbed_layer's_highest_heavy_atom_Å": 2.0, "bader_charge_of_the_bound_molecule_e": 0.04, "binding_energy_eV": {"r²SCAN+rVV10": -0.41, "rev-vdW-DF2": -0.38, "optB88-vdW": -0.55, "spread": "0.17 eV (41%)"}, "vibrations": "estimated", "desorption": {"log10_rate_constant_per_second": {"r²SCAN+rVV10": ["at once", "at once", "at once"], "rev-vdW-DF2": ["at once", "at once", "at once"], "optB88-vdW": [12.9, "at once", "at once"]}}}, "other_reactions": [{"equation": "[C₄H₉S]* + SiH₂I₂ → I* + [C₄H₉S]SiH₂I*, where the inhibitor's group is in square brackets", "doubts": ["Some of these results are doubtful; see the notes after them."], "notes_on_the_results": {"doubts": ["At 400 °C its product mostly falls back.", "The search met a form of the layer that lies 0.19 eV below the one that it was given, and its energies count from that.", "Other bonds changed too, or an inhibitor was pushed up, and the energies include that."]}}], "notes_on_the_results": {"doubts": ["The search met a form of the layer that lies 0.19 eV below the one that it was given, and its energies count from that."]}}, "Si₃N₄": "It wasn't calculated, since this layer isn't shown to stay at any of these temperatures, by any of the methods."}, "comparison": {"about": "These are calculated steps on ideal slabs, and no forecast of whether or where a film grows, even where the methods agree. A rule that we built on such steps called 22 of 50 published cases of selective deposition rightly (44%), where always saying “no selectivity” gets 25. What follows comes from the same states as the rates above. The precursor's uptake is how often an empty site gains it for at least a second. Where the bound molecule stays that long, every collision is assumed to count, less any that a calculated saddle before that state turns back. Otherwise it's the collisions times the chance of its likeliest reaction that leaves its central atom there. It has a range where a product can fall back or carry that atom off, or where the whole molecule, if it ignored its neighbours, would fill most sites but leaves within a second, as the further step that uses that state up takes a second or no time. Where r²SCAN+rVV10 has a by-product leave within that second, its calculated exit is the further step, and gives no range. By our own criterion the inhibitor stays where a lone molecule takes the layer's form within 100 s at 100 Pa, and then can't return to the gas within a second. A form that loses an H to a metal, or an acidic one to a bare metallic nitride's N or a metal's adsorbed O (whose hop to the metal is assumed), stays instead unless it's over 0.2 eV uphill in free energy, with that H adsorbed or gone as H₂ at 0.1 Pa, and always where we lack the H's energy. The layer is then taken to be complete, unless heat removes one of its molecules, or takes one over the top of a scission on a metal (other than a β hydrogen's), within a second, which may only thin it, and the precursor then has no rate. Nor has it where a form that wouldn't last crosses such a top, or loses one of two fragments other than H, sooner than it returns to the gas. Otherwise, where no form stays the surface is taken to be clean, though a few molecules may still break there, and where only another form does, whose layer wasn't calculated, the precursor has no rate. A layer is full by our own cut-off on what a further molecule gains, and a missing molecule's site is as it was before the inhibitor came. Further bonds, cross-links and reactions of a molecule's leftover ligands are left out, and only a few sorts of loss were searched. A form that has given off a by-product is assumed not to return, though on a hydroxylated oxide it might, by taking a neighbouring OH's proton.", "the_inhibitor's_fate": {"TiN(100)": {"note": "These leave out a possible way of decomposing, which wasn't searched.", "r²SCAN+rVV10": ["stays", "stays", "stays unless it decomposes"], "rev-vdW-DF2": ["stays", "stays", "stays unless it decomposes"], "optB88-vdW": ["stays", "stays", "stays unless it decomposes"]}, "Si₃N₄": {"r²SCAN+rVV10": ["reacts too slowly to stay", "reacts too slowly to stay", "reacts too slowly to stay"], "rev-vdW-DF2": ["reacts too slowly to stay", "reacts too slowly to stay", "reacts too slowly to stay"], "optB88-vdW": ["reacts too slowly to stay", "reacts too slowly to stay", "reacts too slowly to stay"], "HSE06-D3(BJ)": ["reacts too slowly to stay", "reacts too slowly to stay", "reacts too slowly to stay"], "ωB97M-V": ["reacts too slowly to stay", "reacts too slowly to stay", "reacts too slowly to stay"]}}, "log10_of_the_precursor's_uptake_on_TiN(100)_over_that_on_Si₃N₄": {"without the inhibitor": {"r²SCAN+rVV10": [1.6, 2.5, "0.9 to 3.1"], "rev-vdW-DF2": [2.2, "1.2 to 3.1", "-1.0 to 3.5"], "optB88-vdW": [1.0, 2.1, "-0.6 to 2.7"], "spread": [1.2, 1.3, 1.9]}}, "at_400_C": {"the inhibitor": "By r²SCAN+rVV10, on TiN(100) the inhibitor stays, and on Si₃N₄ it reacts too slowly to stay. On TiN(100) the layer's form lasts only if the H that it loses is carried off. On TiN(100) the layer may decompose far sooner than calculated, by a scission that wasn't searched. On TiN(100) no rate is given for the layer's loss by NH₃. On Si₃N₄ the inhibitor would react in about 10^3.8 s, so a longer dose or a slightly lower barrier would leave some of it.", "without the inhibitor": "By r²SCAN+rVV10, on TiN(100) the precursor binds by 2.6 eV and stays, and is assumed to be taken up at every collision, which is an upper limit, as any barrier on its way in is left out. On Si₃N₄ the precursor is taken up by reacting (N–H* + SiH₂I₂ → N–SiH₂I* + HI), at about 10^2 s⁻¹. Its calculated uptake is at least tenfold faster on TiN(100) by all 3 methods. It's over 1 s⁻¹ on both by all 3 methods."}}, "run_times": {"about": "Measured hours of all the calculations that this pair draws on, most of which other records share. A card is a GPU.", "programs": ["dft", "dft", "PET-MAD-S 1.6.0", "simple-dftd3 1.7"], "r²SCAN+rVV10": {"core_hours": 1343.78}, "rev-vdW-DF2": {"core_hours": 128.36}, "optB88-vdW": {"core_hours": 147.85}, "HSE06-D3(BJ)": {"core_hours": 18.06, "card_hours": 0.07}, "ωB97M-V": {"core_hours": 58.78, "card_hours": 0.13}, "searches, and other runs": {"core_hours": 879.74, "card_hours": 0.25}}}